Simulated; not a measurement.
{"formula": "BaCm2Si3O10", "space_group": "P2_1/m", "property": "relaxed structure and formation energy", "method": {"name": "r²SCAN", "program": "dft", "known_error": "On compounds of Pa to Cm in our tests, with or without rVV10, it missed over 50 measured formation enthalpies by 0.07 to 0.08 eV per atom and 147 volumes by 2.2% on average."}, "notes": ["DFT took every step of the relaxation. No distortion of lower symmetry was looked for, except any that an order of spins or orbitals brings, so the crystal may be unstable against one.", "The values with spin–orbit coupling rest on a further run, with no atom moved and the spins started along c. All the others leave it out. With Pa to Cm we haven't tested the coupling's effect on the formation energy against measurement, and it can differ much between functionals and between programs.", "The hull is built from a list of measured and predicted phases of these elements, in the same method. Most of those were relaxed by a learned potential and then loosely by DFT, which in a few left the potential's cell as it was.", "In our tests the cohesive energies of Th to Cm missed by up to 1 eV per atom.", "The density takes Cm's mass number as 247.", "A label such as Si1 counts that element's sites, in the structure's order.", "Our list of phases has no other structure of this formula, so none was compared.", "Nearly all the compounds of Cm from which the hull is built are copies of like elements' compounds, so a missing competing phase is likelier than usual.", "Curium has no stable isotope, so this crystal is radioactive.", "The gap in r²SCAN is typically 20 to 30% too narrow, by our tests.", "With spin–orbit coupling a gap in r²SCAN is usually too narrow, so it needn't be nearer the real one than the gap without.", "r²SCAN can choose the wrong magnetic order, or give one to a crystal that really has none."], "structure": {"cell": {"a": 5.489, "b": 12.302, "c": 7.031, "beta": 106.37}, "sites": [["Ba", "2e", 0.2325, 0.25, 0.4845], ["Cm", "4f", 0.1651, 0.5955, 0.1913], ["Si", "2e", 0.4111, 0.25, 0.0098], ["Si", "4f", 0.304, 0.5669, 0.7162], ["O", "2e", 0.1227, 0.25, 0.8665], ["O", "2e", 0.6125, 0.25, 0.8811], ["O", "4f", 0.0998, 0.5588, 0.8458], ["O", "4f", 0.1744, 0.6298, 0.5117], ["O", "4f", 0.4155, 0.0509, 0.6859], ["O", "4f", 0.4492, 0.1428, 0.1561]], "relaxed_in": "r²SCAN", "before_relaxation": {"source": "a guess, made by putting other elements into another crystal's structure, with its cell estimated from like compounds, by learned potentials and a fit to DFT's volumes", "space_group": "P2_1/m", "cell": {"a": 5.456, "b": 12.284, "c": 6.944, "beta": 106.31}, "sites": [["Ba", "2e", 0.2423, 0.25, 0.4854], ["Cm", "4f", 0.1617, 0.5979, 0.1877], ["Si", "2e", 0.4171, 0.25, 0.0125], ["Si", "4f", 0.3011, 0.5632, 0.7145], ["O", "2e", 0.1254, 0.25, 0.8701], ["O", "2e", 0.6198, 0.25, 0.8818], ["O", "4f", 0.1015, 0.5531, 0.8513], ["O", "4f", 0.1619, 0.6236, 0.5063], ["O", "4f", 0.4257, 0.0529, 0.6881], ["O", "4f", 0.4567, 0.1434, 0.1618]]}}, "values": {"formation_energy_eV_per_atom": -3.316, "energy_above_hull_meV_per_atom": 14, "cohesive_energy_eV_per_atom": 6.57, "band_gap_eV": 4.14, "gap_is_direct": true, "least_direct_gap_eV": 4.14, "density_g_per_cm3": 6.39, "volume_Å3_per_atom": 14.23, "magnetic_order": "antiferromagnetic", "kind_of_order_is_decided_in_this_method": true, "net_moment_μB_per_formula_unit": 0.0, "formation_energy_with_spin_orbit_eV_per_atom": -3.307, "band_gap_with_spin_orbit_eV": 3.61, "dimensions_of_bonding": 3, "is_polar": false, "nearest_neighbours_Å": {"Si–O": 1.61, "Cm–O": 2.28, "Ba–O": 2.68}, "neighbours": {"Ba": "12 O at 2.68 to 3.57 Å and 1 Si at 3.54 Å [1 more O at 4.22 Å]", "Cm": "6 O at 2.28 to 2.43 Å", "Si1 and Si2": "4 O at 1.61 to 1.68 Å [SiO₄ tetrahedron, angles 106 to 114°]", "O1 and O2": "1 Si at 1.61 to 1.62 Å, 2 Cm at 2.39 to 2.43 Å and 1 Ba at 2.91 to 2.97 Å", "O3": "1 Si at 1.63 Å, 2 Cm at 2.36 and 2.40 Å and 1 Ba at 3.45 Å", "O4": "1 Si at 1.61 Å, 1 Cm at 2.28 Å and 2 Ba at 2.68 and 3.57 Å", "O5": "1 Si at 1.61 Å, 1 Cm at 2.29 Å and 1 Ba at 2.86 Å", "O6": "2 Si at 1.65 and 1.68 Å (136° apart) and 1 Ba at 3.17 Å"}, "shortest_distances_of_other_pairs_Å": {"Si–Si": 3.09, "Cm–Si": 3.44, "Cm–Cm": 3.65, "Ba–Cm": 3.94}, "lowest_mixture_of_other_formulas": [{"formula": "Ba2Cm2Si4O13", "space_group": "C2/c", "share_of_atoms": 0.656, "formation_energy_eV_per_atom": -3.32, "structure_is_by_analogy": true}, {"formula": "Cm2Si2O7", "space_group": "P4_1", "share_of_atoms": 0.344, "formation_energy_eV_per_atom": -3.35, "structure_is_by_analogy": true}], "energy_above_that_mixture_meV_per_atom": 14}, "notes_on_the_results": {"notes": ["Through its 12 O, Ba shares faces with 2 Cm, edges with 2 Ba, 2 Cm and 6 Si, and corners with 4 Cm and 2 Si. Through its 6 O, Cm shares a face with 1 Ba, edges with 1 Ba and 2 Cm, and corners with 2 Ba and 6 Si. Through its 4 O, Si1 shares edges with 2 Ba, and corners with 4 Cm and 2 Si (Si–O–Si 136°). Through its 4 O, Si2 shares edges with 2 Ba, and corners with 1 Ba, 4 Cm and 1 Si (Si–O–Si 136°).", "The formation energy is relative to bcc Ba, antiferromagnetic distorted double hcp Cm, diamond Si and O₂ molecules.", "The relaxed crystal is itself among the listed phases, one built by analogy with a form of BaGd₂Si₃O₁₀.", "The band gap is direct, at Γ. The valence bands are as high at the zone-boundary point k = (0.5, 0, 0), to within 0.01 eV. Here k is in the reciprocal axes of the conventional cell."]}, "run_times": {"relaxation_and_ground_state": ["r²SCAN single point, 17 runs (spin-polarised): from 8 s (32 atoms, 12 k-points, light settings) to 2.1 min (32 atoms, 80 k-points) on 16 vCPUs, summing to 11 min.", "r²SCAN single point, 4 runs (32 atoms, spin-polarised, light settings): from 1.9 min (12 k-points) to 2.5 min (16 k-points) on 4 vCPUs (Intel Xeon), summing to 8.9 min.", "r²SCAN relaxation (32 atoms, 20 k-points, spin-polarised, 11 steps): 93 s on 16 vCPUs (AMD EPYC).", "r²SCAN single point with band energies, 3 runs (32 atoms, spin-polarised): from 44 s (12 k-points, bands at 13 k-points) to 7.3 min (80 k-points, bands at 81 k-points) on 16 vCPUs (Intel Xeon), summing to 11 min.", "r²SCAN+SOC single point with band energies, 2 runs (32 atoms, 12 k-points): 8.9 min (bands at 13 k-points) and 91 min (with a search for the band edges over many further k-points) on 16 vCPUs (Intel Xeon).", "Together these used 34 vCPU-hours."]}}